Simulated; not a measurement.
{"formula": "Sr2PdSn", "space_group": "Amm2", "property": "Mössbauer parameters", "of": {"nucleus": "119Sn"}, "method": {"name": "r²SCAN", "program": "dft", "known_error": "In our tests its isomer shifts missed 27 measured ones by 0.12 mm/s on average, and its splittings were typically a quarter off, and too large for tin(II)."}, "notes": ["The parameters are for atoms at rest. Velocities are for the γ ray of 23.87 keV. The splitting has the sign of eQVzz, for the excited level's tabulated quadrupole moment Q of −132 mb (Stone, IAEA, INDC(NDS)-0833, 2021).", "The isomer shift is against CaSnO₃ or SnO₂, from the density at the nucleus by a straight line that is fitted to the measured shifts of 27 sites. How well it ranks similar crystals hasn't been tested.", "Spin–orbit coupling is left out, which can move the gradients at and beside Sn. In our tests it moved some heavy elements' by next to nothing, and Bi's in Bi₂Se₃ by over half."], "values": {"sites": {"Sn": {"isomer_shift_mm_per_s": 1.88, "quadrupole_splitting_mm_per_s": 0.69, "Vzz_1e21_V_per_m2": -8.26, "asymmetry": 0.25, "Vzz_axis": "along b"}}}, "structure": {"cell": {"a": 4.709, "b": 4.943, "c": 11.067}, "sites": [["Sr", "2a", 0, 0, 0], ["Sr", "2b", 0.5, 0, 0.2869], ["Pd", "2a", 0, 0, 0.7039], ["Sn", "2b", 0.5, 0, 0.5904]], "relaxed_in": "r²SCAN", "starting_structure": "a calculated one from the Alexandria database"}, "ground_state": {"method": "r²SCAN", "program": "dft", "energy_above_hull_meV_per_atom": 106, "magnetic_order": "none"}, "notes_on_the_results": {"notes": ["By Löwdin's projections, Sn's valence shell holds 1.33 s and 3.20 p electrons, of which the p orbital along the axis of Vzz holds 1.16 electrons, and the two across it 1.02 each on average. These counts move charge from anions to cations, so they compare only between sites with like neighbours, and to about 0.03 electron. In our tests an imbalance of under 0.2 electron followed the gradient poorly. In a few test crystals an s electron was worth about +3.6 mm/s of shift, and a p electron −0.4."]}, "run_times": {"this_property": ["r²SCAN single point with electric field gradients, 2 runs (4 atoms): 22 s (3,360 k-points) and 40 s (7,800 k-points) on 16 vCPUs (AMD EPYC).", "r²SCAN single point (4 atoms, 1,760 k-points): 49 s on 4 vCPUs (AMD EPYC).", "Together these used 20 vCPU-minutes."]}}